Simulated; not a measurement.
{"formula": "C20H10F2N2O2", "space_group": "P-1", "property": "electric field gradients and quadrupole couplings", "method": {"name": "r²SCAN+rVV10", "program": "dft", "known_error": "In our tests on 74 crystals, 83 quadrupole couplings of various elements lay typically 10% from the measured ones, and within 25% four times in five, though small ones can be far off."}, "notes": ["The gradients are for atoms at rest. Vzz is the tensor's principal value of largest size. A coupling is the size of eQVzz/h, for the isotope's tabulated quadrupole moment Q (Stone, IAEA, INDC(NDS)-0833, 2021). A site's number counts its element's sites in the structure's order.", "Our tests had no ²H, and no ¹⁴N in a molecule. Where water or a CH₃, NH₃ or NH₄ group turns, a measured coupling is an average, and can be far smaller.", "The remaining notes are on the crystal's structure and ground state.", "In a crystal of molecules, the gap in r²SCAN+rVV10 was typically 35 to 45% narrower than by G₀W₀ in our tests."], "caution": "Some of these results are doubtful; see the notes after them.", "structure": {"cell": {"a": 6.849, "b": 7.443, "c": 8.296, "alpha": 108.5, "beta": 93.32, "gamma": 111.17}, "sites": [["C", "2i", 0.0596, 0.1546, 0.4293], ["C", "2i", 0.1539, 0.9564, 0.5742], ["C", "2i", 0.2147, 0.1098, 0.5039], ["C", "2i", 0.2203, 0.8485, 0.0526], ["C", "2i", 0.2322, 0.9234, 0.9203], ["C", "2i", 0.2595, 0.5975, 0.1671], ["C", "2i", 0.262, 0.6718, 0.029], ["C", "2i", 0.2844, 0.8288, 0.7645], ["C", "2i", 0.3116, 0.5728, 0.873], ["C", "2i", 0.3233, 0.6523, 0.7423], ["H", "2i", 0.106, 0.2756, 0.3756], ["H", "2i", 0.1834, 0.9278, 0.1728], ["H", "2i", 0.3405, 0.4346, 0.8548], ["H", "2i", 0.3829, 0.1936, 0.5095], ["H", "2i", 0.3623, 0.5795, 0.6207], ["O", "2i", 0.316, 0.9148, 0.6409], ["N", "2i", 0.263, 0.5391, 0.2805], ["F", "2i", 0.2003, 0.0967, 0.9431]], "relaxed_in": "r²SCAN+rVV10", "starting_structure": "a measured one from the Crystallography Open Database"}, "values": {"sites": {"C1": {"Vzz_1e21_V_per_m2": 2.44, "asymmetry": 0.26}, "C2": {"Vzz_1e21_V_per_m2": -3.71, "asymmetry": 0.68}, "C3": {"Vzz_1e21_V_per_m2": 2.37, "asymmetry": 0.15}, "C4": {"Vzz_1e21_V_per_m2": 2.39, "asymmetry": 0.24}, "C5": {"Vzz_1e21_V_per_m2": 4.11, "asymmetry": 0.89}, "C6": {"Vzz_1e21_V_per_m2": -3.63, "asymmetry": 0.02}, "C7": {"Vzz_1e21_V_per_m2": -1.74, "asymmetry": 0.02}, "C8": {"Vzz_1e21_V_per_m2": -3.18, "asymmetry": 0.5}, "C9": {"Vzz_1e21_V_per_m2": 2.82, "asymmetry": 0.24}, "C10": {"Vzz_1e21_V_per_m2": 2.58, "asymmetry": 0.25}, "H1": {"Vzz_1e21_V_per_m2": 2.7, "asymmetry": 0.08, "isotope": "2H", "quadrupole_coupling_size_MHz": 0.187, "highest_NQR_line_MHz": 0.144}, "H2": {"Vzz_1e21_V_per_m2": 2.82, "asymmetry": 0.07, "isotope": "2H", "quadrupole_coupling_size_MHz": 0.195, "highest_NQR_line_MHz": 0.149}, "H3": {"Vzz_1e21_V_per_m2": 2.87, "asymmetry": 0.07, "isotope": "2H", "quadrupole_coupling_size_MHz": 0.198, "highest_NQR_line_MHz": 0.152}, "H4": {"Vzz_1e21_V_per_m2": 2.83, "asymmetry": 0.07, "isotope": "2H", "quadrupole_coupling_size_MHz": 0.195, "highest_NQR_line_MHz": 0.15}, "H5": {"Vzz_1e21_V_per_m2": 2.87, "asymmetry": 0.06, "isotope": "2H", "quadrupole_coupling_size_MHz": 0.198, "highest_NQR_line_MHz": 0.152}, "O": {"Vzz_1e21_V_per_m2": 17.9, "asymmetry": 0.8, "isotope": "17O", "quadrupole_coupling_size_MHz": 11.1, "highest_NQR_line_MHz": 3.03}, "N": {"Vzz_1e21_V_per_m2": -7.83, "asymmetry": 0.17, "Vzz_axis": "towards a neighbouring C", "isotope": "14N", "quadrupole_coupling_size_MHz": 3.87, "highest_NQR_line_MHz": 3.07}, "F": {"Vzz_1e21_V_per_m2": 27.9, "asymmetry": 0.16}}}, "ground_state": {"method": "r²SCAN+rVV10", "program": "dft", "energy_above_hull_meV_per_atom": 369, "magnetic_order": "none"}, "notes_on_the_results": {"notes": ["By Löwdin's projections, N's p orbital along the axis of Vzz holds 1.49 electrons, and the two across it 1.12 each on average. These counts move charge from anions to cations, so they compare only between sites with like neighbours, and to about 0.03 electron. In our tests such counts followed large changes of a gradient, but not always those of about 10%.", "Where the asymmetry is near 1, Vzz's sign and axis say little.", "The remaining notes are on the crystal's structure and ground state.", "Its volume ends 7% smaller than in the measured structure from which it began. The calculation leaves out thermal and zero-point expansion."]}, "run_times": {"this_property": ["r²SCAN+rVV10 single point with electric field gradients (36 atoms, 120 k-points): 15 s on 16 vCPUs (AMD EPYC).", "r²SCAN+rVV10 single point (36 atoms, 120 k-points): 23 s on 16 vCPUs (AMD EPYC).", "Together these used 10 vCPU-minutes."]}}